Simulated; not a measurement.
{"formula": "Al2Np2O5", "space_group": "P4/mmm", "property": "refractive index and optical absorption", "method": {"name": "r²SCAN by independent particles, moved to HSE06's gap, without excitons, local fields, phonons or spin–orbit coupling", "program": "dft", "known_error": "We have no test on magnets, and in our tests on 54 other crystals with direct gaps over 1.2 eV, it missed the refractive index measured below the gap by 3% on average."}, "notes": ["In a magnet one shift for all transitions is crude, and those within an ion's own shell, which colour many such crystals, are missing. Its magnetic order, with its orbitals, has less symmetry than the given structure, and so adds to any difference between polarisations. Domains, or warmth, would average that part out. With Np, spin–orbit coupling could lower the edge by anything from almost nothing to about 1.2 eV, and no value from this spectrum is corrected for that. If p, d or f levels of Np form a band edge, spin–orbit coupling mixes them, which can brighten a weak or forbidden transition, though not one that parity forbids, and can shrink the spread between polarisations. r²SCAN misplaces the f levels of Np, so the transitions from or to them are unreliable.", "Spin–orbit coupling, which is left out, splits a partly filled f shell, and may change the gap and this spectrum markedly.", "The onsets share the error of HSE06's gap. We have no test on such magnets, and in our tests on four magnetic dioxides of actinides HSE06 missed the measured gap by 0.3 eV on average.", "The remaining notes are on the crystal's structure and ground state.", "A partly filled 5f shell has several states in r²SCAN, and a calculation can end in one that is up to 0.1 eV per atom above the lowest, with another gap and another ranking of the magnetic orders.", "The ground state's moments on neptunium are the spins alone, without the orbital moments that spin–orbit coupling brings. The real moments on neptunium, and their order, may be quite different, or they may vanish.", "r²SCAN puts the filled 5f levels of neptunium too high and the empty ones too low, so the real gap may be much wider than r²SCAN's, as it was by 1.5 to 2 eV in our tests of three dioxides.", "With spin–orbit coupling a gap in r²SCAN is usually too narrow, so it needn't be nearer the real one than the gap without.", "r²SCAN can choose the wrong magnetic order, or give one to a crystal that really has none."], "caution": "Some of these results are doubtful; see the notes after them.", "structure": {"cell": {"a": 3.746, "c": 7.359}, "sites": [["Al", "2g", 0, 0, 0.2565], ["Np", "1c", 0.5, 0.5, 0], ["Np", "1d", 0.5, 0.5, 0.5], ["O", "1a", 0, 0, 0], ["O", "4i", 0, 0.5, 0.2529]], "relaxed_in": "r²SCAN", "starting_structure": "a calculated one from the Open Quantum Materials Database"}, "values": {"refractive_index_at_long_wavelengths": 2.6, "electronic_permittivity": 6.78, "refractive_index_at_589_nm": 3.14, "refractive_index_at_589_nm_by_polarisation": {"across c": 3.32, "along c": 2.76}, "birefringence_at_long_wavelengths": 0.285, "birefringence_at_589_nm": 0.648, "abbe_number": null, "onset_of_direct_absorption_at_1_per_μm_eV": 1.98, "onset_above_band_gap_eV": 0.24, "onset_of_direct_absorption_at_10_per_μm_eV": 2.42, "direct_absorption_at_589_nm_per_μm": 4.1, "efficiency_of_an_ideal_solar_cell_0.5_μm_thick_by_direct_absorption_percent": 20.8}, "ground_state": {"method": "r²SCAN", "program": "dft", "energy_above_hull_meV_per_atom": 109, "magnetic_order": "antiferromagnetic"}, "notes_on_the_results": {"notes": ["Every transition is moved up by 0.50 eV, which makes the least direct gap 1.82 eV, as in HSE06. The band gap in HSE06 is 1.74 eV, and without phonons nothing is absorbed between the two.", "The transition across r²SCAN's least direct gap is weak: its Kane energy 2|p|²/m is 0.03 eV, as a mean over polarisations (0.02 across c and 0.05 along c). That is summed over the 2 transitions within about 0.03 eV of the lowest. The first transition at that point whose mean Kane energy is 1 eV or more lies 0.63 eV higher.", "Some polarisation reaches 1 per μm at 1.93 eV, and at 2.02 eV all of them do, a spread of 0.09 eV. By axis, it is first reached at 1.96 eV across c and 2.02 eV along c.", "Up to 9 eV, the mean ε₂, smoothed by 0.1 eV, has peaks of 7.8 at 3.2 eV and 3.0 at 6.1 eV.", "Light of 589 nm lies above the direct gap, so the index there is the real part of a complex one, which we haven't tested and which can change fast with the wavelength. The mean index rises by 0.3832 from 656 to 486 nm, for an Abbe number of 5.6, which doesn't count, since the crystal absorbs at or near those wavelengths.", "Sunlight (AM1.5G) offers 21.4 mA/cm² above the band gap of 1.74 eV, of which a film 500 nm thick on a mirror, with no reflection at its front, absorbs 15.7 by direct transitions. With only the radiative loss of a perfect absorber with that gap, a film's efficiency would be 20.8%.", "The order of its spins splits polarisations that the given structure makes alike, so the spread of the onsets is unsure, and the birefringence may owe something to that order.", "The remaining notes are on the crystal's structure and ground state.", "In its magnetic order, a distortion strains the crystal by up to 0.4% and shifts atoms by up to 0.02 Å, which is averaged out in the structure that is given."]}, "run_times": {"this_property": ["HSE06 single point with band energies, 2 runs (18 atoms, 32 k-points, bands at 4 k-points, spin-polarised): 4.1 to 5.3 min each on 16 vCPUs (Intel Xeon).", "PBEsol+U single point, 2 runs (18 atoms, 12 k-points, spin-polarised): 17 to 19 s each on 4 vCPUs (Intel Xeon).", "PBEsol+U search for the lowest filling of the orbitals (18 atoms, 12 k-points, spin-polarised, light settings): 50 s on 4 vCPUs (Intel Xeon).", "r²SCAN single point with independent-particle optics, 2 runs (18 atoms, 192 k-points, spin-polarised): 47 s (1 k-point for the optics, 71 empty bands) and 12 min (96 empty bands, k·p interpolation between the k-points) on 16 vCPUs (Intel Xeon).", "Together these used 6.1 vCPU-hours."]}}